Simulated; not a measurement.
{"formula": "HfZrCSe", "space_group": "P-6m2", "property": "orbital make-up of the electronic states", "method": {"name": "r²SCAN, with Löwdin's projections of the states", "program": "our DFT code", "known_error": "In our tests on 61 crystals, our DFT code and VASP agreed within 0.05 eV on a centre and 1 point on a share nine times in ten, but another choice of orbitals often changes a share by 10 to 60% of itself, and typically moves a centre by 0.1 eV, or by 0.3 for an early metal's d and 0.7 for a metal's p."}, "notes": ["Our DFT code projects the states on free atoms' orbitals, made orthogonal by Löwdin's method, and our own script averages over energy, so counts and shares are approximate.", "A shell's centre is the mean energy of the middle 80% of its filled states, over all its element's atoms, and its marks are the means around their 10% and 90% points. Its count includes its share of the bonds, so a formally empty shell has one too.", "Energies are from the Fermi level, and states are counted down to −17 eV. A shell may have gaps between its marks, so its centre is a mean and needn't be a level. Weight in a distant band can pull a mark far out, and the centre too.", "Densities of states are of both spins, and are converged to about 5%, except beside narrow peaks and in dips. Those at the Fermi level are averaged over about 0.1 eV, so beside a steep edge they take in its tail.", "The rest of the states lies in shells that aren't named, such as most elements' outer s, or in no orbital, as between the atoms. Most metals' empty p shells aren't projected on, so their neighbours' counts and shares take in part of that weight.", "These states are calculated without spin–orbit coupling, which would split Hf 5d and Se 4p."], "structure": {"cell": {"a": 3.458, "c": 12.497}, "sites": [["Hf", "2g", 0, 0, 0.3459], ["Zr", "2h", "1/3", "2/3", 0.1557], ["C", "2i", "2/3", "1/3", 0.2553], ["Se", "1a", 0, 0, 0], ["Se", "1d", "1/3", "2/3", 0.5]], "relaxed_in": "r²SCAN", "starting_structure": "a calculated one from the Open Quantum Materials Database"}, "values": {"filled_shells": {"Hf 5d": {"electrons_per_atom": 2.9, "centre_eV": null, "lower_mark_eV": null, "upper_mark_eV": -0.9}, "Zr 4d": {"electrons_per_atom": 3.0, "centre_eV": -3.47, "lower_mark_eV": null, "upper_mark_eV": -0.8}, "C 2p": {"electrons_per_atom": 3.3, "centre_eV": -3.79, "lower_mark_eV": -5.3, "upper_mark_eV": -2.9}, "Se 4p": {"electrons_per_atom": 4.5, "centre_eV": -4.93, "lower_mark_eV": -6.8, "upper_mark_eV": -2.7}}, "states_at_the_fermi_level_per_eV_per_atom": 0.16, "mean_states_per_eV_per_atom_in_ranges_from_the_fermi_level": {"−1.5 to 0 eV": 0.26, "−0.3 to 0 eV": 0.14, "0 to 0.3 eV": 0.22, "0 to 1.5 eV": 0.34}, "shares_at_the_fermi_level_percent": {"Zr 4d": 48, "Hf 5d": 40, "C 2p": 4, "Se 4p": 3, "the rest": 4}, "states_at_the_fermi_level_per_eV_per_atom_of_its_element": {"Hf 5d": 0.25, "Zr 4d": 0.3, "C 2p": 0.027, "Se 4p": 0.021}}, "ground_state": {"method": "r²SCAN", "program": "our DFT code", "energy_above_hull_meV_per_atom": 0, "magnetic_order": "none"}, "notes_on_the_results": {"notes": ["Part of Hf 5d lies far down, among the s bands, which pull its lower mark down to −10.3 eV, and can pull its centre too, which comes out at −4.05 eV, so neither is given as a value.", "Part of Zr 4d lies far down, among the s bands, which pull its lower mark down to −9.0 eV, so that isn't given as a value.", "Within 1.5 eV of the Fermi level the density of states, per eV and atom and averaged over about 0.1 eV, is highest (0.43) at +0.50 eV. Within 1.5 eV of the Fermi level it is lowest (0.14) at −0.25 eV."]}, "run_times": {"this_property": ["Our DFT code, r²SCAN single point with density of states (8 atoms, 432 k-points, 2,904-point k-mesh for the density of states): 60 s on 4 vCPUs (AMD EPYC)."]}}